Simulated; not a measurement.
{"formula": "Ti3NbFe8", "space_group": "R3m", "property": "magnetocrystalline anisotropy and orbital moments", "method": {"name": "r²SCAN with spin–orbit coupling, in the projected form, by second variation, summed by tetrahedra, without the spins' canting", "program": "dft", "known_error": "On 20 ferromagnetic metals in our tests, given their measured structures and orders, it had the measured easy direction for 16 and the anisotropy constant within a factor of two for 10, but another order can reverse its sign. r²SCAN has no unique form for spins that can tilt. On 60 random magnets with small cells, in the DFT code but with smearing, older PAW data and coarser k-meshes, the spin–orbit part in its multicollinear form, which we trust less, differed from the projected form's by a median of 21%, and had the other sign for 6."}, "notes": ["The anisotropy field is 2K/M, the magnetic hardness is √(K/μ₀M²), and the bound on the energy product is for a coercivity as large as that field.", "The anisotropy is for 0 K, and includes the dipolar energy. We haven't tested the orbital moments against measurements.", "An element's sites are numbered as they come in the structure.", "The remaining notes are on the crystal's structure and ground state.", "r²SCAN puts the magnetic metals Cr, Fe and Co too low in energy beside many of their compounds, so one that has been made can seem unstable, most of all where that element is among its competing phases.", "r²SCAN can give a metal moments that are too large, or that the real one lacks, and can choose the wrong order."], "structure": {"cell": {"a": 4.837, "c": 23.702}, "sites": [["Ti", "3a", 0, 0, 0], ["Ti", "3a", 0, 0, 0.1244], ["Ti", "3a", 0, 0, 0.4982], ["Nb", "3a", 0, 0, 0.6237], ["Fe", "3a", 0, 0, 0.3116], ["Fe", "3a", 0, 0, 0.8116], ["Fe", "9b", 0.1666, 0.8334, 0.3951], ["Fe", "9b", 0.1665, 0.8335, 0.8947]], "relaxed_in": "r²SCAN", "starting_structure": "a guess, made by putting other elements into another crystal's structure, and relaxing or resizing it with learned potentials"}, "values": {"anisotropy_constant_MJ_per_m3": 0.15, "anisotropy_energy_meV_per_magnetic_atom": 0.019, "easy_axis": "c", "direction_is_clear_of_the_k_point_error": true, "anisotropy_field_T": 0.37, "magnetic_hardness_parameter": 0.42, "bound_on_the_energy_product_kJ_per_m3": 191, "spin_magnetisation_T": 1.02, "orbital_moments_μB": {"spins along c": {"Ti1": -0.026, "Ti2": -0.019, "Ti3": -0.015, "Nb": -0.006, "Fe1": 0.044, "Fe2": 0.037, "Fe3": 0.042, "Fe4": 0.044}, "spins along a": {"Ti1": -0.021, "Ti2": -0.017, "Ti3": -0.02, "Nb": -0.009, "Fe1": 0.043, "Fe2": 0.043, "Fe3": 0.041, "Fe4": 0.043}}}, "ground_state": {"method": "r²SCAN", "program": "dft", "energy_above_hull_meV_per_atom": 5, "magnetic_order": "ferrimagnetic"}, "notes_on_the_results": {"notes": ["Spin–orbit coupling is added to the collinear state by second variation. In r²SCAN the spin moments within atomic spheres are Ti1 −0.95, Ti2 −1.07, Ti3 −0.98, Nb −0.70, Fe1 2.45, Fe2 2.48, Fe3 2.49, Fe4 2.47 μB. The magnetic atoms are taken to be those of Fe1, Fe2, Fe3 and Fe4.", "The easy axis is c. Spins at right angles to it, along a, cost 0.0186 meV per magnetic atom more, so K = 0.149 MJ/m³, to within about 0.022 from the k-points and how they are summed.", "In meV per magnetic atom, the energy along a less that along c is made of +0.0200 from spin–orbit coupling in second variation with smearing, −0.0012 from removing the smearing and −0.0002 from the dipolar fields between the atoms (without a sample's shape). Half the change in each element's spin–orbit energy is Ti −0.0032, Nb +0.0166, Fe +0.0065. That splits what two elements cause together equally between them, and would add up to the first part if second order were exact.", "Orbital moments are means over a site's atoms, projected on orthogonalised (Löwdin) atomic orbitals, in second variation, and positive where parallel to the atom's spin.", "The dipolar part is summed over the spin density of the run without spin–orbit coupling. It leaves out each atom's field on itself, taking an atom to be all the points that lie nearest to it.", "In its projected form, r²SCAN sees the spin density only along the direction that is being tested, so a tilt of the spins away from that direction has no exchange field. Symmetry lets the spins cant when they lie along some of these directions. The projected form leaves out the energy of that canting, which can exceed the whole anisotropy, and reverse its sign.", "The finest k-mesh has 2,048 points. The directions' energies are summed on it by tetrahedra, which have no smearing but converge more slowly with the k-mesh. The density, the spin and orbital moments and the elements' shares have a Gaussian smearing of 0.1 eV. The PAW data and the cutoff, of 561 eV, are the defaults of the DFT code."]}, "run_times": {"this_property": ["r²SCAN single point (12 atoms, 256 k-points, spin-polarised): 76 s on 4 vCPUs (Intel Xeon).", "NumPy and SciPy, dipolar sum over the spin density: 12 s on 4 vCPUs (Intel Xeon).", "r²SCAN single point with force-theorem magnetic anisotropy, continued from the converged state (12 atoms, 256 k-points, 2,048-point k-mesh for the non-self-consistent bands, spin-polarised): 14 min on 4 vCPUs (Intel Xeon).", "Together these used 63 vCPU-minutes."]}}